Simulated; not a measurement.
{"material": "amorphous Si₀.₉La₀.₁O₁.₆₇N₀.₁₉ on GaN", "family": "amorphous insulators on GaN and silicon carbide", "design": {"channel": "GaN", "host": "Si", "guest": "La", "share": 0.1, "nitrogen": 0.1}, "what": "one periodic stack of amorphous Si₀.₉La₀.₁O₁.₆₇N₀.₁₉ and GaN(0001), with two interfaces", "formula": "Ga120La4H18N128O79Si38", "method": "Quenched from the melt with the learned potential PET-MAD, and partly relaxed in r²SCAN with the channel's inner planes held. The barriers use this stack's line-up, HSE06 edges for the channel, and dielectric-dependent PBE0 edges for the vibrating glass. The channel is two mirrored halves, whose backs are capped with hydrogen and face each other across a gap.", "check_against_measurements": {"summary": "Barriers for holes were compared with 18 photoemission values from three groups, mostly of simple oxides on GaN. A change of insulator within one group's values was 0.63 eV off, against 1.03 eV for predicting no change, but among the metal oxides alone it was hardly better than predicting no change. Barriers for electrons failed the same check (1.6 eV off, no better than no change), and oxynitrides, the interface's own dipole and the other properties are unchecked.", "properties": {"barrier for holes": {"bar": "missed, with an error in a change of 0.63 eV, where 0.5 was allowed and predicting no change gives 1.03", "least_change_taken_as_resolved": "0.65 eV"}}, "failed": {"barrier for electrons": "an error in a change of 1.63 eV, against a bar of 0.50 and 1.60 for predicting no change"}}, "known_limit": "Against 12 measured cases on GaN and SiC, ten of this method's conduction edges were within about 0.8 eV, as often high as low. MgO's was about 3 eV too low, and that of an oxide of Al and Ti 1.5 eV too high. So a change in the barrier for electrons between insulators was no better than predicting none.", "caveats": ["By our own rule, a cell is partly crystallised if its cations' strongest Bragg peak is over half a perfect crystal's. Glassy ones have 0.15 to 0.4 of it, and some lie between.", "The hybrid's gaps of these glasses can miss those of real films by about 2 eV either way. Silica's is 9.9 eV against a measured 8.9 (Afanas'ev and Stesmans, 2000), and MgO's barriers on GaN are 2.3 eV for holes and 0.1 for electrons, against a measured 1.2 and 2.8 (Supardan and colleagues, 2019)."], "against_photoemission": "This very pair wasn't compared. In the check's SiO₂ on GaN, the barrier for holes is within 0.1 eV of the median of 2 series of measurements (whose values span 1.2 eV). Nitrogen moves the valence edge, and this design may miss by another amount.", "quench_ps": 13.8, "partly_crystallised": false, "strongest_bragg_peak_of_the_cations": 0.22, "barriers_ev": {"electrons": 4.118, "holes": 0.233}, "r2scan_gap_at_one_k_point_ev": 0.241, "largest_force_left_ev_angstrom": 0.067, "structure_from_learned_potential": {"lattice_angstrom": [[9.567, 5.524, 0.0], [-9.567, 5.524, 0.0], [0.0, 0.0, 46.874]], "sites_fractional": [["Ga", 0.9912, 0.4839, 0.5966], ["Ga", 0.1612, 0.8291, 0.6003], ["Ga", 0.9969, 0.0032, 0.5987], ["Ga", 0.1693, 0.3354, 0.5973], ["Ga", 0.3308, 0.6654, 0.5969], ["Ga", 0.3292, 0.1632, 0.6003], ["Ga", 0.4968, 0.5027, 0.5986], ["Ga", 0.6655, 0.8348, 0.5963], ["Ga", 0.4894, 0.991, 0.5983], ["Ga", 0.6591, 0.3331, 0.5995], ["Ga", 0.8326, 0.6688, 0.5966], ["Ga", 0.8364, 0.1826, 0.5967], ["N", 0.1596, 0.6595, 0.5858], ["N", 0.3258, 0.9963, 0.5851], ["N", 0.1643, 0.1659, 0.5856], ["N", 0.3319, 0.5018, 0.5836], ["N", 0.4972, 0.8292, 0.584], ["N", 0.4943, 0.3331, 0.5861], ["N", 0.666, 0.6655, 0.5844], ["N", 0.8328, 0.0091, 0.5854], ["N", 0.6586, 0.1634, 0.5863], ["N", 0.8309, 0.4999, 0.5854], ["N", 0.9995, 0.8368, 0.5852], ["N", 0.0071, 0.3318, 0.5814], ["Ga", 0.1659, 0.6661, 0.5433], ["Ga", 0.3319, 0.9998, 0.5435], ["Ga", 0.1666, 0.1665, 0.5435], ["Ga", 0.3331, 0.5002, 0.5424], ["Ga", 0.4996, 0.8328, 0.5425], ["Ga", 0.4988, 0.333, 0.5438], ["Ga", 0.6662, 0.6658, 0.5427], ["Ga", 0.8342, 0.0018, 0.5431], ["Ga", 0.6651, 0.1659, 0.5435], ["Ga", 0.8328, 0.4999, 0.543], ["Ga", 0.001, 0.8344, 0.5432], ["Ga", 0.0015, 0.3331, 0.5412], ["N", 0.0, 0.5, 0.5295], ["N", 0.1667, 0.8333, 0.5295], ["N", 0.0, 0.0, 0.5295], ["N", 0.1667, 0.3333, 0.5295], ["N", 0.3333, 0.6667, 0.5295], ["N", 0.3333, 0.1667, 0.5295], ["N", 0.5, 0.5, 0.5295], ["N", 0.6667, 0.8333, 0.5295], ["N", 0.5, 0.0, 0.5295], ["N", 0.6667, 0.3333, 0.5295], ["N", 0.8333, 0.6667, 0.5295], ["N", 0.8333, 0.1667, 0.5295], ["Ga", 0.0, 0.5, 0.4878], ["Ga", 0.1667, 0.8333, 0.4878], ["Ga", 0.0, 0.0, 0.4878], ["Ga", 0.1667, 0.3333, 0.4878], ["Ga", 0.3333, 0.6667, 0.4878], ["Ga", 0.3333, 0.1667, 0.4878], ["Ga", 0.5, 0.5, 0.4878], ["Ga", 0.6667, 0.8333, 0.4878], ["Ga", 0.5, 0.0, 0.4878], ["Ga", 0.6667, 0.3333, 0.4878], ["Ga", 0.8333, 0.6667, 0.4878], ["Ga", 0.8333, 0.1667, 0.4878], ["N", 0.1667, 0.6667, 0.4741], ["N", 0.3333, 1.0, 0.4741], ["N", 0.1667, 0.1667, 0.4741], ["N", 0.3333, 0.5, 0.4741], ["N", 0.5, 0.8333, 0.4741], ["N", 0.5, 0.3333, 0.4741], ["N", 0.6667, 0.6667, 0.4741], ["N", 0.8333, 1.0, 0.4741], ["N", 0.6667, 0.1667, 0.4741], ["N", 0.8333, 0.5, 0.4741], ["N", 0.0, 0.8333, 0.4741], ["N", 1.0, 0.3333, 0.4741], ["Ga", 0.1667, 0.6667, 0.4323], ["Ga", 0.3333, 1.0, 0.4323], ["Ga", 0.1667, 0.1667, 0.4323], ["Ga", 0.3333, 0.5, 0.4323], ["Ga", 0.5, 0.8333, 0.4323], ["Ga", 0.5, 0.3333, 0.4323], ["Ga", 0.6667, 0.6667, 0.4323], ["Ga", 0.8333, 1.0, 0.4323], ["Ga", 0.6667, 0.1667, 0.4323], ["Ga", 0.8333, 0.5, 0.4323], ["Ga", 0.0, 0.8333, 0.4323], ["Ga", 1.0, 0.3333, 0.4323], ["N", 0.0, 0.5, 0.4187], ["N", 0.1667, 0.8333, 0.4187], ["N", 0.0, 0.0, 0.4187], ["N", 0.1667, 0.3333, 0.4187], ["N", 0.3333, 0.6667, 0.4187], ["N", 0.3333, 0.1667, 0.4187], ["N", 0.5, 0.5, 0.4187], ["N", 0.6667, 0.8333, 0.4187], ["N", 0.5, 0.0, 0.4187], ["N", 0.6667, 0.3333, 0.4187], ["N", 0.8333, 0.6667, 0.4187], ["N", 0.8333, 0.1667, 0.4187], ["Ga", 0.0, 0.5, 0.3769], ["Ga", 0.1667, 0.8333, 0.3769], ["Ga", 0.0, 0.0, 0.3769], ["Ga", 0.1667, 0.3333, 0.3769], ["Ga", 0.3333, 0.6667, 0.3769], ["Ga", 0.3333, 0.1667, 0.3769], ["Ga", 0.5, 0.5, 0.3769], ["Ga", 0.6667, 0.8333, 0.3769], ["Ga", 0.5, 0.0, 0.3769], ["Ga", 0.6667, 0.3333, 0.3769], ["Ga", 0.8333, 0.6667, 0.3769], ["Ga", 0.8333, 0.1667, 0.3769], ["N", 0.1667, 0.6667, 0.3633], ["N", 0.3333, 1.0, 0.3633], ["N", 0.1667, 0.1667, 0.3633], ["N", 0.3333, 0.5, 0.3633], ["N", 0.5, 0.8333, 0.3633], ["N", 0.5, 0.3333, 0.3633], ["N", 0.6667, 0.6667, 0.3633], ["N", 0.8333, 1.0, 0.3633], ["N", 0.6667, 0.1667, 0.3633], ["N", 0.8333, 0.5, 0.3633], ["N", 0.0, 0.8333, 0.3633], ["N", 1.0, 0.3333, 0.3633], ["H", 0.3333, 1.0, 0.3415], ["H", 0.1667, 0.1667, 0.3415], ["H", 0.3333, 0.5, 0.3415], ["H", 0.5, 0.8333, 0.3415], ["H", 0.6667, 0.6667, 0.3415], ["H", 0.6667, 0.1667, 0.3415], ["H", 0.8333, 0.5, 0.3415], ["H", 0.0, 0.8333, 0.3415], ["H", 1.0, 0.3333, 0.3415], ["Ga", 0.9997, 0.4994, 0.0019], ["Ga", 0.1642, 0.8348, 0.0026], ["Ga", 0.0062, 0.0026, 0.9991], ["Ga", 0.1659, 0.3359, 0.0015], ["Ga", 0.3342, 0.6717, 0.9988], ["Ga", 0.3363, 0.1684, 0.9974], ["Ga", 0.5024, 0.5021, 0.0065], ["Ga", 0.669, 0.8433, 0.9985], ["Ga", 0.4978, 0.0006, 0.0016], ["Ga", 0.6685, 0.3349, 0.0006], ["Ga", 0.8368, 0.6606, 0.9976], ["Ga", 0.8374, 0.1669, 0.0003], ["N", 0.1663, 0.6644, 0.0143], ["N", 0.3319, 0.0053, 0.0149], ["N", 0.1727, 0.1718, 0.013], ["N", 0.3368, 0.5055, 0.0133], ["N", 0.5019, 0.834, 0.0142], ["N", 0.5018, 0.3349, 0.014], ["N", 0.6709, 0.6721, 0.0107], ["N", 0.8379, 0.0001, 0.0136], ["N", 0.6684, 0.1676, 0.013], ["N", 0.8329, 0.4974, 0.0149], ["N", 0.9943, 0.8304, 0.0135], ["N", 0.9985, 0.3337, 0.0156], ["Ga", 0.1668, 0.6661, 0.0557], ["Ga", 0.3332, 0.0013, 0.0557], ["Ga", 0.1679, 0.1669, 0.0548], ["Ga", 0.3323, 0.5011, 0.0559], ["Ga", 0.5003, 0.8332, 0.0554], ["Ga", 0.4996, 0.3313, 0.056], ["Ga", 0.6698, 0.6699, 0.055], ["Ga", 0.8345, 0.0002, 0.0551], ["Ga", 0.6674, 0.1667, 0.0551], ["Ga", 0.8335, 0.4998, 0.0558], ["Ga", 0.9989, 0.833, 0.0551], ["Ga", 0.9991, 0.3331, 0.0562], ["N", 0.0, 0.5, 0.0691], ["N", 0.1667, 0.8333, 0.0691], ["N", 0.0, 0.0, 0.0691], ["N", 0.1667, 0.3333, 0.0691], ["N", 0.3333, 0.6667, 0.0691], ["N", 0.3333, 0.1667, 0.0691], ["N", 0.5, 0.5, 0.0691], ["N", 0.6667, 0.8333, 0.0691], ["N", 0.5, 0.0, 0.0691], ["N", 0.6667, 0.3333, 0.0691], ["N", 0.8333, 0.6667, 0.0691], ["N", 0.8333, 0.1667, 0.0691], ["Ga", 0.0, 0.5, 0.1108], ["Ga", 0.1667, 0.8333, 0.1108], ["Ga", 0.0, 0.0, 0.1108], ["Ga", 0.1667, 0.3333, 0.1108], ["Ga", 0.3333, 0.6667, 0.1108], ["Ga", 0.3333, 0.1667, 0.1108], ["Ga", 0.5, 0.5, 0.1108], ["Ga", 0.6667, 0.8333, 0.1108], ["Ga", 0.5, 0.0, 0.1108], ["Ga", 0.6667, 0.3333, 0.1108], ["Ga", 0.8333, 0.6667, 0.1108], ["Ga", 0.8333, 0.1667, 0.1108], ["N", 0.1667, 0.6667, 0.1245], ["N", 0.3333, 1.0, 0.1245], ["N", 0.1667, 0.1667, 0.1245], ["N", 0.3333, 0.5, 0.1245], ["N", 0.5, 0.8333, 0.1245], ["N", 0.5, 0.3333, 0.1245], ["N", 0.6667, 0.6667, 0.1245], ["N", 0.8333, 1.0, 0.1245], ["N", 0.6667, 0.1667, 0.1245], ["N", 0.8333, 0.5, 0.1245], ["N", 0.0, 0.8333, 0.1245], ["N", 1.0, 0.3333, 0.1245], ["Ga", 0.1667, 0.6667, 0.1662], ["Ga", 0.3333, 1.0, 0.1662], ["Ga", 0.1667, 0.1667, 0.1662], ["Ga", 0.3333, 0.5, 0.1662], ["Ga", 0.5, 0.8333, 0.1662], ["Ga", 0.5, 0.3333, 0.1662], ["Ga", 0.6667, 0.6667, 0.1662], ["Ga", 0.8333, 1.0, 0.1662], ["Ga", 0.6667, 0.1667, 0.1662], ["Ga", 0.8333, 0.5, 0.1662], ["Ga", 0.0, 0.8333, 0.1662], ["Ga", 1.0, 0.3333, 0.1662], ["N", 0.0, 0.5, 0.1799], ["N", 0.1667, 0.8333, 0.1799], ["N", 0.0, 0.0, 0.1799], ["N", 0.1667, 0.3333, 0.1799], ["N", 0.3333, 0.6667, 0.1799], ["N", 0.3333, 0.1667, 0.1799], ["N", 0.5, 0.5, 0.1799], ["N", 0.6667, 0.8333, 0.1799], ["N", 0.5, 0.0, 0.1799], ["N", 0.6667, 0.3333, 0.1799], ["N", 0.8333, 0.6667, 0.1799], ["N", 0.8333, 0.1667, 0.1799], ["Ga", 0.0, 0.5, 0.2216], ["Ga", 0.1667, 0.8333, 0.2216], ["Ga", 0.0, 0.0, 0.2216], ["Ga", 0.1667, 0.3333, 0.2216], ["Ga", 0.3333, 0.6667, 0.2216], ["Ga", 0.3333, 0.1667, 0.2216], ["Ga", 0.5, 0.5, 0.2216], ["Ga", 0.6667, 0.8333, 0.2216], ["Ga", 0.5, 0.0, 0.2216], ["Ga", 0.6667, 0.3333, 0.2216], ["Ga", 0.8333, 0.6667, 0.2216], ["Ga", 0.8333, 0.1667, 0.2216], ["N", 0.1667, 0.6667, 0.2353], ["N", 0.3333, 1.0, 0.2353], ["N", 0.1667, 0.1667, 0.2353], ["N", 0.3333, 0.5, 0.2353], ["N", 0.5, 0.8333, 0.2353], ["N", 0.5, 0.3333, 0.2353], ["N", 0.6667, 0.6667, 0.2353], ["N", 0.8333, 1.0, 0.2353], ["N", 0.6667, 0.1667, 0.2353], ["N", 0.8333, 0.5, 0.2353], ["N", 0.0, 0.8333, 0.2353], ["N", 1.0, 0.3333, 0.2353], ["H", 0.3333, 1.0, 0.257], ["H", 0.1667, 0.1667, 0.257], ["H", 0.3333, 0.5, 0.257], ["H", 0.5, 0.8333, 0.257], ["H", 0.6667, 0.6667, 0.257], ["H", 0.6667, 0.1667, 0.257], ["H", 0.8333, 0.5, 0.257], ["H", 0.0, 0.8333, 0.257], ["H", 1.0, 0.3333, 0.257], ["N", 0.8071, 0.326, 0.8154], ["Si", 0.3052, 0.8037, 0.6522], ["Si", 0.8128, 0.3697, 0.6522], ["O", 0.432, 0.9202, 0.6341], ["Si", 0.9893, 0.7021, 0.6574], ["Si", 0.0034, 0.335, 0.9499], ["O", 0.3223, 0.4654, 0.6833], ["N", 0.2509, 0.747, 0.7776], ["O", 0.5184, 0.7889, 0.7643], ["La", 0.4953, 0.7787, 0.9148], ["Si", 0.1571, 0.3042, 0.9043], ["O", 0.1014, 0.875, 0.8006], ["O", 0.8789, 0.7243, 0.8683], ["O", 0.6914, 0.8345, 0.6344], ["N", 0.8762, 0.1738, 0.9607], ["N", 0.7873, 0.5779, 0.8153], ["O", 0.2777, 0.0223, 0.7129], ["O", 0.7563, 0.5816, 0.7066], ["O", 0.5417, 0.4042, 0.9182], ["Si", 0.3215, 0.8517, 0.952], ["Si", 0.2135, 0.8937, 0.8996], ["O", 0.7446, 0.0589, 0.8316], ["Si", 0.0442, 0.9753, 0.8147], ["Si", 0.824, 0.8459, 0.6496], ["O", 0.287, 0.0197, 0.8769], ["O", 0.4617, 0.5642, 0.7321], ["O", 0.8956, 0.3356, 0.6269], ["O", 0.1352, 0.3701, 0.8147], ["Si", 0.7869, 0.0271, 0.9408], ["O", 0.3852, 0.2892, 0.871], ["Si", 0.7987, 0.7075, 0.8377], ["O", 0.1313, 0.5388, 0.8512], ["O", 0.1805, 0.3423, 0.8709], ["N", 0.3256, 0.8617, 0.9165], ["Si", 0.6114, 0.9248, 0.8451], ["N", 0.2605, 0.8173, 0.8326], ["Si", 0.784, 0.2723, 0.7133], ["O", 0.6389, 0.6516, 0.8412], ["O", 0.0596, 0.0171, 0.9621], ["O", 0.1767, 0.8268, 0.9647], ["Si", 0.2865, 0.8737, 0.7164], ["O", 0.9699, 0.9895, 0.6401], ["O", 0.33, 0.1463, 0.7652], ["O", 0.9607, 0.4577, 0.9606], ["La", 0.0994, 0.5378, 0.7542], ["O", 0.1223, 0.7343, 0.8803], ["O", 0.1399, 0.0735, 0.8416], ["Si", 0.8759, 0.4917, 0.8238], ["O", 0.5243, 0.7845, 0.8263], ["O", 0.3335, 0.8417, 0.6851], ["O", 0.0251, 0.5977, 0.8056], ["O", 0.3425, 0.2914, 0.7168], ["O", 0.7909, 0.2668, 0.6785], ["O", 0.9917, 0.7807, 0.6867], ["O", 0.6643, 0.3538, 0.9602], ["Si", 0.3242, 0.4338, 0.7178], ["Si", 0.4064, 0.2276, 0.7951], ["O", 0.0832, 0.8997, 0.9142], ["Si", 0.0343, 0.0031, 0.9284], ["O", 0.5628, 0.3498, 0.7875], ["O", 0.0408, 0.3395, 0.9164], ["O", 0.5018, 0.5783, 0.8848], ["La", 0.178, 0.1526, 0.6714], ["Si", 0.4889, 0.6298, 0.7644], ["O", 0.897, 0.4436, 0.7218], ["O", 0.151, 0.3846, 0.9654], ["O", 0.3127, 0.4013, 0.9166], ["Si", 0.852, 0.7533, 0.7059], ["Si", 0.9409, 0.6326, 0.8816], ["O", 0.1809, 0.4082, 0.7307], ["O", 0.8722, 0.9647, 0.9234], ["Si", 0.6871, 0.1972, 0.9056], ["O", 0.8004, 0.3405, 0.9211], ["Si", 0.0956, 0.3791, 0.848], ["O", 0.3074, 0.6477, 0.6422], ["Si", 0.6803, 0.5149, 0.7868], ["Si", 0.302, 0.4378, 0.8095], ["O", 0.9225, 0.5346, 0.6596], ["Si", 0.4371, 0.4168, 0.8952], ["Si", 0.5078, 0.6669, 0.8528], ["O", 0.8636, 0.7191, 0.6382], ["O", 0.4194, 0.9254, 0.738], ["Si", 0.7918, 0.2207, 0.8421], ["O", 0.6277, 0.8416, 0.8725], ["O", 0.7922, 0.8249, 0.6831], ["O", 0.8358, 0.6079, 0.9611], ["O", 0.5366, 0.1709, 0.9171], ["O", 0.812, 0.1654, 0.7297], ["O", 0.6113, 0.6114, 0.7788], ["O", 0.3792, 0.5283, 0.8365], ["Si", 0.3261, 0.5053, 0.6501], ["O", 0.3653, 0.7031, 0.8731], ["O", 0.865, 0.8232, 0.7356], ["Si", 0.5211, 0.2756, 0.9391], ["O", 0.6709, 0.35, 0.6385], ["O", 0.4693, 0.5326, 0.6359], ["O", 0.6964, 0.0572, 0.9164], ["O", 0.3283, 0.3097, 0.8054], ["O", 0.1036, 0.0968, 0.7277], ["O", 0.5062, 0.9853, 0.8519], ["Si", 0.4089, 0.9783, 0.8256], ["Si", 0.4165, 0.8595, 0.7694], ["N", 0.1464, 0.7816, 0.6404], ["O", 0.1904, 0.363, 0.6371], ["O", 0.3862, 0.2104, 0.9594], ["O", 0.3011, 0.1499, 0.6388], ["O", 0.6741, 0.8903, 0.9596], ["O", 0.6531, 0.3037, 0.721], ["O", 0.9421, 0.2646, 0.8562], ["O", 0.3447, 0.715, 0.9602], ["O", 0.1523, 0.7291, 0.7248], ["O", 0.8981, 0.5114, 0.8587], ["La", 0.8982, 0.0301, 0.7532], ["O", 0.7038, 0.2121, 0.8716], ["Si", 0.2991, 0.1367, 0.8543], ["Si", 0.1542, 0.761, 0.8033], ["Si", 0.7621, 0.4694, 0.7278], ["O", 0.3402, 0.531, 0.7805], ["O", 0.4782, 0.9801, 0.7943], ["O", 0.8848, 0.8642, 0.8247], ["Si", 0.2623, 0.1354, 0.734], ["Si", 0.8365, 0.4825, 0.9417], ["O", 0.1213, 0.147, 0.9105], ["Si", 0.2329, 0.6996, 0.8586], ["N", 0.3881, 0.1233, 0.8243], ["O", 0.7791, 0.5236, 0.7599], ["O", 0.9075, 0.5887, 0.9139], ["O", 0.032, 0.0685, 0.7903], ["O", 0.4639, 0.9862, 0.9639]]}, "structure_after_r2scan": {"lattice_angstrom": [[9.567, 5.524, 0.0], [-9.567, 5.524, 0.0], [0.0, 0.0, 46.874]], "sites_fractional": [["Ga", 0.9933, 0.4834, 0.5971], ["Ga", 0.1637, 0.829, 0.6006], ["Ga", 0.999, 0.003, 0.5991], ["Ga", 0.1714, 0.3357, 0.5974], ["Ga", 0.3328, 0.665, 0.5976], ["Ga", 0.3298, 0.1625, 0.6007], ["Ga", 0.4991, 0.5026, 0.5985], ["Ga", 0.6671, 0.8341, 0.5968], ["Ga", 0.4917, 0.9913, 0.5981], ["Ga", 0.6608, 0.3325, 0.5999], ["Ga", 0.8351, 0.6685, 0.5971], ["Ga", 0.8383, 0.1819, 0.597], ["N", 0.1618, 0.6591, 0.5858], ["N", 0.3274, 0.996, 0.585], ["N", 0.1651, 0.1658, 0.5854], ["N", 0.3342, 0.5022, 0.5835], ["N", 0.4993, 0.8286, 0.5839], ["N", 0.4961, 0.3325, 0.586], ["N", 0.6688, 0.6656, 0.5843], ["N", 0.8345, 0.0085, 0.5854], ["N", 0.6607, 0.1635, 0.5861], ["N", 0.8331, 0.4997, 0.5855], ["N", 0.0017, 0.8367, 0.5853], ["N", 0.0086, 0.3318, 0.5814], ["Ga", 0.1661, 0.6659, 0.5436], ["Ga", 0.3319, 0.9997, 0.5437], ["Ga", 0.1666, 0.1665, 0.5436], ["Ga", 0.3332, 0.5004, 0.5426], ["Ga", 0.4998, 0.8326, 0.5427], ["Ga", 0.4989, 0.3328, 0.544], ["Ga", 0.6665, 0.6658, 0.5429], ["Ga", 0.8344, 0.0019, 0.5434], ["Ga", 0.6653, 0.166, 0.5436], ["Ga", 0.8331, 0.5, 0.5433], ["Ga", 0.0013, 0.8345, 0.5435], ["Ga", 0.0018, 0.3333, 0.5413], ["N", 0.0, 0.5, 0.5295], ["N", 0.1667, 0.8333, 0.5295], ["N", 0.0, 0.0, 0.5295], ["N", 0.1667, 0.3333, 0.5295], ["N", 0.3333, 0.6667, 0.5295], ["N", 0.3333, 0.1667, 0.5295], ["N", 0.5, 0.5, 0.5295], ["N", 0.6667, 0.8333, 0.5295], ["N", 0.5, 0.0, 0.5295], ["N", 0.6667, 0.3333, 0.5295], ["N", 0.8333, 0.6667, 0.5295], ["N", 0.8333, 0.1667, 0.5295], ["Ga", 0.0, 0.5, 0.4878], ["Ga", 0.1667, 0.8333, 0.4878], ["Ga", 0.0, 0.0, 0.4878], ["Ga", 0.1667, 0.3333, 0.4878], ["Ga", 0.3333, 0.6667, 0.4878], ["Ga", 0.3333, 0.1667, 0.4878], ["Ga", 0.5, 0.5, 0.4878], ["Ga", 0.6667, 0.8333, 0.4878], ["Ga", 0.5, 0.0, 0.4878], ["Ga", 0.6667, 0.3333, 0.4878], ["Ga", 0.8333, 0.6667, 0.4878], ["Ga", 0.8333, 0.1667, 0.4878], ["N", 0.1667, 0.6667, 0.4741], ["N", 0.3333, 1.0, 0.4741], ["N", 0.1667, 0.1667, 0.4741], ["N", 0.3333, 0.5, 0.4741], ["N", 0.5, 0.8333, 0.4741], ["N", 0.5, 0.3333, 0.4741], ["N", 0.6667, 0.6667, 0.4741], ["N", 0.8333, 1.0, 0.4741], ["N", 0.6667, 0.1667, 0.4741], ["N", 0.8333, 0.5, 0.4741], ["N", 0.0, 0.8333, 0.4741], ["N", 1.0, 0.3333, 0.4741], ["Ga", 0.1667, 0.6667, 0.4323], ["Ga", 0.3333, 1.0, 0.4323], ["Ga", 0.1667, 0.1667, 0.4323], ["Ga", 0.3333, 0.5, 0.4323], ["Ga", 0.5, 0.8333, 0.4323], ["Ga", 0.5, 0.3333, 0.4323], ["Ga", 0.6667, 0.6667, 0.4323], ["Ga", 0.8333, 1.0, 0.4323], ["Ga", 0.6667, 0.1667, 0.4323], ["Ga", 0.8333, 0.5, 0.4323], ["Ga", 0.0, 0.8333, 0.4323], ["Ga", 1.0, 0.3333, 0.4323], ["N", 0.0, 0.5, 0.4187], ["N", 0.1667, 0.8333, 0.4187], ["N", 0.0, 0.0, 0.4187], ["N", 0.1667, 0.3333, 0.4187], ["N", 0.3333, 0.6667, 0.4187], ["N", 0.3333, 0.1667, 0.4187], ["N", 0.5, 0.5, 0.4187], ["N", 0.6667, 0.8333, 0.4187], ["N", 0.5, 0.0, 0.4187], ["N", 0.6667, 0.3333, 0.4187], ["N", 0.8333, 0.6667, 0.4187], ["N", 0.8333, 0.1667, 0.4187], ["Ga", 0.0, 0.5, 0.3769], ["Ga", 0.1667, 0.8333, 0.3769], ["Ga", 0.0, 0.0, 0.3769], ["Ga", 0.1667, 0.3333, 0.3769], ["Ga", 0.3333, 0.6667, 0.3769], ["Ga", 0.3333, 0.1667, 0.3769], ["Ga", 0.5, 0.5, 0.3769], ["Ga", 0.6667, 0.8333, 0.3769], ["Ga", 0.5, 0.0, 0.3769], ["Ga", 0.6667, 0.3333, 0.3769], ["Ga", 0.8333, 0.6667, 0.3769], ["Ga", 0.8333, 0.1667, 0.3769], ["N", 0.1667, 0.6667, 0.3633], ["N", 0.3333, 1.0, 0.3633], ["N", 0.1667, 0.1667, 0.3633], ["N", 0.3333, 0.5, 0.3633], ["N", 0.5, 0.8333, 0.3633], ["N", 0.5, 0.3333, 0.3633], ["N", 0.6667, 0.6667, 0.3633], ["N", 0.8333, 1.0, 0.3633], ["N", 0.6667, 0.1667, 0.3633], ["N", 0.8333, 0.5, 0.3633], ["N", 0.0, 0.8333, 0.3633], ["N", 1.0, 0.3333, 0.3633], ["H", 0.3333, 1.0, 0.3415], ["H", 0.1667, 0.1667, 0.3415], ["H", 0.3333, 0.5, 0.3415], ["H", 0.5, 0.8333, 0.3415], ["H", 0.6667, 0.6667, 0.3415], ["H", 0.6667, 0.1667, 0.3415], ["H", 0.8333, 0.5, 0.3415], ["H", 0.0, 0.8333, 0.3415], ["H", 1.0, 0.3333, 0.3415], ["Ga", 0.999, 0.4986, 0.0012], ["Ga", 0.1644, 0.8346, 0.0022], ["Ga", 0.0055, 0.0018, 0.9988], ["Ga", 0.1645, 0.3355, 0.0011], ["Ga", 0.3335, 0.6715, 0.9986], ["Ga", 0.3358, 0.1685, 0.9974], ["Ga", 0.5017, 0.5017, 0.0062], ["Ga", 0.668, 0.8429, 0.9984], ["Ga", 0.4966, 0.9997, 0.0012], ["Ga", 0.6679, 0.3353, 0.0002], ["Ga", 0.8374, 0.6608, 0.9974], ["Ga", 0.8367, 0.166, 0.0001], ["N", 0.1655, 0.6636, 0.0141], ["N", 0.3316, 0.0053, 0.0148], ["N", 0.172, 0.1716, 0.0128], ["N", 0.3359, 0.505, 0.0132], ["N", 0.5012, 0.8337, 0.0143], ["N", 0.5019, 0.3351, 0.0141], ["N", 0.6709, 0.6719, 0.0108], ["N", 0.8375, 0.9996, 0.0136], ["N", 0.6674, 0.1675, 0.0128], ["N", 0.8328, 0.4968, 0.0147], ["N", 0.995, 0.8305, 0.0135], ["N", 0.9974, 0.3333, 0.0155], ["Ga", 0.1664, 0.6658, 0.0554], ["Ga", 0.3331, 0.0013, 0.0555], ["Ga", 0.1677, 0.1669, 0.0546], ["Ga", 0.3321, 0.5011, 0.0556], ["Ga", 0.5002, 0.8333, 0.0552], ["Ga", 0.4998, 0.3313, 0.0559], ["Ga", 0.6699, 0.67, 0.0548], ["Ga", 0.8345, 0.0001, 0.0549], ["Ga", 0.6672, 0.1668, 0.0548], ["Ga", 0.8335, 0.4997, 0.0556], ["Ga", 0.9989, 0.833, 0.0549], ["Ga", 0.9989, 0.3333, 0.056], ["N", 0.0, 0.5, 0.0691], ["N", 0.1667, 0.8333, 0.0691], ["N", 0.0, 0.0, 0.0691], ["N", 0.1667, 0.3333, 0.0691], ["N", 0.3333, 0.6667, 0.0691], ["N", 0.3333, 0.1667, 0.0691], ["N", 0.5, 0.5, 0.0691], ["N", 0.6667, 0.8333, 0.0691], ["N", 0.5, 0.0, 0.0691], ["N", 0.6667, 0.3333, 0.0691], ["N", 0.8333, 0.6667, 0.0691], ["N", 0.8333, 0.1667, 0.0691], ["Ga", 0.0, 0.5, 0.1108], ["Ga", 0.1667, 0.8333, 0.1108], ["Ga", 0.0, 0.0, 0.1108], ["Ga", 0.1667, 0.3333, 0.1108], ["Ga", 0.3333, 0.6667, 0.1108], ["Ga", 0.3333, 0.1667, 0.1108], ["Ga", 0.5, 0.5, 0.1108], ["Ga", 0.6667, 0.8333, 0.1108], ["Ga", 0.5, 0.0, 0.1108], ["Ga", 0.6667, 0.3333, 0.1108], ["Ga", 0.8333, 0.6667, 0.1108], ["Ga", 0.8333, 0.1667, 0.1108], ["N", 0.1667, 0.6667, 0.1245], ["N", 0.3333, 1.0, 0.1245], ["N", 0.1667, 0.1667, 0.1245], ["N", 0.3333, 0.5, 0.1245], ["N", 0.5, 0.8333, 0.1245], ["N", 0.5, 0.3333, 0.1245], ["N", 0.6667, 0.6667, 0.1245], ["N", 0.8333, 1.0, 0.1245], ["N", 0.6667, 0.1667, 0.1245], ["N", 0.8333, 0.5, 0.1245], ["N", 0.0, 0.8333, 0.1245], ["N", 1.0, 0.3333, 0.1245], ["Ga", 0.1667, 0.6667, 0.1662], ["Ga", 0.3333, 1.0, 0.1662], ["Ga", 0.1667, 0.1667, 0.1662], ["Ga", 0.3333, 0.5, 0.1662], ["Ga", 0.5, 0.8333, 0.1662], ["Ga", 0.5, 0.3333, 0.1662], ["Ga", 0.6667, 0.6667, 0.1662], ["Ga", 0.8333, 1.0, 0.1662], ["Ga", 0.6667, 0.1667, 0.1662], ["Ga", 0.8333, 0.5, 0.1662], ["Ga", 0.0, 0.8333, 0.1662], ["Ga", 1.0, 0.3333, 0.1662], ["N", 0.0, 0.5, 0.1799], ["N", 0.1667, 0.8333, 0.1799], ["N", 0.0, 0.0, 0.1799], ["N", 0.1667, 0.3333, 0.1799], ["N", 0.3333, 0.6667, 0.1799], ["N", 0.3333, 0.1667, 0.1799], ["N", 0.5, 0.5, 0.1799], ["N", 0.6667, 0.8333, 0.1799], ["N", 0.5, 0.0, 0.1799], ["N", 0.6667, 0.3333, 0.1799], ["N", 0.8333, 0.6667, 0.1799], ["N", 0.8333, 0.1667, 0.1799], ["Ga", 0.0, 0.5, 0.2216], ["Ga", 0.1667, 0.8333, 0.2216], ["Ga", 0.0, 0.0, 0.2216], ["Ga", 0.1667, 0.3333, 0.2216], ["Ga", 0.3333, 0.6667, 0.2216], ["Ga", 0.3333, 0.1667, 0.2216], ["Ga", 0.5, 0.5, 0.2216], ["Ga", 0.6667, 0.8333, 0.2216], ["Ga", 0.5, 0.0, 0.2216], ["Ga", 0.6667, 0.3333, 0.2216], ["Ga", 0.8333, 0.6667, 0.2216], ["Ga", 0.8333, 0.1667, 0.2216], ["N", 0.1667, 0.6667, 0.2353], ["N", 0.3333, 1.0, 0.2353], ["N", 0.1667, 0.1667, 0.2353], ["N", 0.3333, 0.5, 0.2353], ["N", 0.5, 0.8333, 0.2353], ["N", 0.5, 0.3333, 0.2353], ["N", 0.6667, 0.6667, 0.2353], ["N", 0.8333, 1.0, 0.2353], ["N", 0.6667, 0.1667, 0.2353], ["N", 0.8333, 0.5, 0.2353], ["N", 0.0, 0.8333, 0.2353], ["N", 1.0, 0.3333, 0.2353], ["H", 0.3333, 1.0, 0.257], ["H", 0.1667, 0.1667, 0.257], ["H", 0.3333, 0.5, 0.257], ["H", 0.5, 0.8333, 0.257], ["H", 0.6667, 0.6667, 0.257], ["H", 0.6667, 0.1667, 0.257], ["H", 0.8333, 0.5, 0.257], ["H", 0.0, 0.8333, 0.257], ["H", 1.0, 0.3333, 0.257], ["N", 0.7983, 0.3202, 0.8154], ["Si", 0.3109, 0.8045, 0.6521], ["Si", 0.8162, 0.3675, 0.6524], ["O", 0.4358, 0.9203, 0.6335], ["Si", 0.9938, 0.7001, 0.6576], ["Si", 0.9997, 0.3316, 0.9493], ["O", 0.3295, 0.4636, 0.683], ["N", 0.2415, 0.7436, 0.7766], ["O", 0.5076, 0.7799, 0.7642], ["La", 0.4908, 0.7728, 0.9138], ["Si", 0.1503, 0.2953, 0.9034], ["O", 0.0898, 0.8658, 0.8007], ["O", 0.8816, 0.727, 0.8666], ["O", 0.6942, 0.831, 0.6346], ["N", 0.8738, 0.1704, 0.9607], ["N", 0.7805, 0.574, 0.8147], ["O", 0.2757, 0.0144, 0.7122], ["O", 0.7551, 0.5746, 0.7051], ["O", 0.5371, 0.4008, 0.9173], ["Si", 0.3205, 0.8497, 0.9514], ["Si", 0.2073, 0.8866, 0.8994], ["O", 0.7363, 0.0542, 0.8315], ["Si", 0.0355, 0.9691, 0.8141], ["Si", 0.8273, 0.8434, 0.6498], ["O", 0.2782, 0.0131, 0.8768], ["O", 0.4592, 0.5572, 0.7325], ["O", 0.8966, 0.3309, 0.6269], ["O", 0.1252, 0.3631, 0.8146], ["Si", 0.7824, 0.0235, 0.9407], ["O", 0.3768, 0.2816, 0.8704], ["Si", 0.793, 0.7053, 0.8368], ["O", 0.1233, 0.5313, 0.8513], ["O", 0.1725, 0.3337, 0.8701], ["N", 0.3215, 0.8557, 0.916], ["Si", 0.6038, 0.919, 0.8446], ["N", 0.2519, 0.809, 0.832], ["Si", 0.7832, 0.2686, 0.7134], ["O", 0.6345, 0.647, 0.8426], ["O", 0.0561, 0.0134, 0.9619], ["O", 0.1763, 0.8253, 0.9645], ["Si", 0.2897, 0.8687, 0.7157], ["O", 0.9715, 0.9878, 0.64], ["O", 0.3243, 0.1361, 0.7647], ["O", 0.958, 0.4553, 0.9603], ["La", 0.1008, 0.5331, 0.7539], ["O", 0.1168, 0.727, 0.8804], ["O", 0.1296, 0.0656, 0.8414], ["Si", 0.8679, 0.4861, 0.823], ["O", 0.5192, 0.7783, 0.8258], ["O", 0.3457, 0.8443, 0.6846], ["O", 0.0176, 0.5896, 0.8048], ["O", 0.3425, 0.2851, 0.7166], ["O", 0.7973, 0.2666, 0.6786], ["O", 0.9936, 0.7751, 0.687], ["O", 0.6633, 0.3582, 0.9598], ["Si", 0.3244, 0.4275, 0.7175], ["Si", 0.3963, 0.2193, 0.7949], ["O", 0.0769, 0.8913, 0.9145], ["Si", 0.0283, 0.996, 0.9281], ["O", 0.5523, 0.3436, 0.7879], ["O", 0.0369, 0.3337, 0.9159], ["O", 0.4903, 0.5707, 0.8845], ["La", 0.1777, 0.1512, 0.6726], ["Si", 0.479, 0.6218, 0.7649], ["O", 0.8926, 0.4392, 0.7226], ["O", 0.1471, 0.3829, 0.9652], ["O", 0.3053, 0.3906, 0.9162], ["Si", 0.8528, 0.7459, 0.7059], ["Si", 0.9351, 0.6295, 0.8806], ["O", 0.1784, 0.3999, 0.729], ["O", 0.8661, 0.9585, 0.9236], ["Si", 0.6838, 0.1945, 0.9055], ["O", 0.7989, 0.3359, 0.9214], ["Si", 0.0854, 0.3712, 0.8478], ["O", 0.3137, 0.6482, 0.6417], ["Si", 0.6697, 0.5082, 0.7869], ["Si", 0.291, 0.4284, 0.809], ["O", 0.9289, 0.5328, 0.6585], ["Si", 0.4294, 0.4095, 0.8943], ["Si", 0.4994, 0.66, 0.8522], ["O", 0.8679, 0.7176, 0.6382], ["O", 0.42, 0.9232, 0.7378], ["Si", 0.7829, 0.2153, 0.8419], ["O", 0.6213, 0.8382, 0.8723], ["O", 0.7959, 0.8215, 0.6832], ["O", 0.8407, 0.6097, 0.9611], ["O", 0.5343, 0.1687, 0.9178], ["O", 0.8126, 0.1613, 0.7292], ["O", 0.5994, 0.6049, 0.7803], ["O", 0.3746, 0.5202, 0.8354], ["Si", 0.3311, 0.5045, 0.6502], ["O", 0.3594, 0.6956, 0.8719], ["O", 0.8661, 0.8126, 0.7359], ["Si", 0.519, 0.2759, 0.9388], ["O", 0.6743, 0.3479, 0.6386], ["O", 0.4734, 0.5312, 0.6356], ["O", 0.6932, 0.0545, 0.9164], ["O", 0.3133, 0.2982, 0.8039], ["O", 0.102, 0.0896, 0.7259], ["O", 0.4973, 0.9781, 0.8515], ["Si", 0.3998, 0.9708, 0.8253], ["Si", 0.4089, 0.8536, 0.7693], ["N", 0.151, 0.7812, 0.6405], ["O", 0.1937, 0.3655, 0.6368], ["O", 0.3867, 0.2135, 0.9597], ["O", 0.2978, 0.1469, 0.6385], ["O", 0.67, 0.888, 0.9598], ["O", 0.6492, 0.2961, 0.7198], ["O", 0.9323, 0.2586, 0.8567], ["O", 0.3441, 0.7136, 0.9602], ["O", 0.1577, 0.7196, 0.7221], ["O", 0.8911, 0.5075, 0.858], ["La", 0.8932, 0.0207, 0.7527], ["O", 0.6946, 0.2072, 0.8715], ["Si", 0.2891, 0.1284, 0.8539], ["Si", 0.1447, 0.7537, 0.8027], ["Si", 0.7546, 0.462, 0.7274], ["O", 0.3271, 0.5225, 0.7799], ["O", 0.471, 0.973, 0.7942], ["O", 0.8736, 0.8613, 0.8232], ["Si", 0.2599, 0.1268, 0.7335], ["Si", 0.8342, 0.4812, 0.9413], ["O", 0.1141, 0.1383, 0.9098], ["Si", 0.2258, 0.6921, 0.8578], ["N", 0.3779, 0.1152, 0.824], ["O", 0.7621, 0.5158, 0.759], ["O", 0.8936, 0.5828, 0.9126], ["O", 0.0301, 0.0645, 0.7892], ["O", 0.4614, 0.985, 0.9637]]}, "definitions": "The barrier for holes is the channel's valence edge less the insulator's, and that for electrons is the insulator's conduction edge less the channel's. By our own rule, the glass's valence edge passes over one filled level for every 20 anions, which in oxides usually puts it 0.2 to 0.7 eV under the highest, and with nitrogen can put it further. Its conduction edge passes over up to as many empty levels that are spread over fewer than ten atoms.", "run_times": ["r²SCAN and HSE06 on the channel's crystal (4 atoms): 11 s on 16 vCPUs (Intel Xeon).", "melt, quench and vibrations of the glass with PET-MAD, 6 runs (114 atoms): 1,972 to 2,677 s each on 4 vCPUs (AMD EPYC).", "r²SCAN relaxation of the glass in the DFT code, 6 runs (114 atoms): 191 to 504 s each on 16 vCPUs (Intel Xeon).", "levels of the glass in the DFT code, once with HSE06 and twice with dielectric-dependent PBE0, 6 runs (114 atoms): 348 to 663 s each on 16 vCPUs (Intel Xeon).", "melt and quench of the insulator on the channel with PET-MAD, 10 runs (297 atoms): 982 to 4,004 s each on 16 vCPUs (AMD EPYC).", "r²SCAN relaxation of the stack in the DFT code, 10 runs (387 atoms): 355 to 2,331 s each on 16 vCPUs (Intel Xeon)."]}